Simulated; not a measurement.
{"formula": "KCuP3O9", "space_group": "P1", "property": "Bader charges", "method": {"name": "r²SCAN+U (U = 3 eV on Cu), with Bader's analysis of the density", "program": "our DFT code", "known_error": "In our tests on over 100 crystals, our DFT code's and VASP's mean charges of an element differed by 0.01 e in the median, and by about 0.3 e at most, in perchlorates, where our DFT code's match a calculation with all the electrons."}, "notes": ["Sites are numbered by element in the order of the structure's list, and are given only where an element's atoms differ by 0.05 e or more.", "A Bader charge is not an oxidation state: in a salt it's usually smaller, and in an alloy it also counts how the atoms share the space.", "Our own script averages the atoms' charges, and gives any maximum of the density on a bond between two like atoms of a non-metal or metalloid to those atoms.", "The remaining notes are on the crystal's structure and ground state.", "In our tests on ten oxides and oxychlorides of divalent Cu, the gap in r²SCAN with a U missed measured ones by 0.4 eV on average, and was from 1.0 too narrow to 0.4 too wide.", "r²SCAN+U can choose the wrong magnetic order, or give one to a crystal that really has none.", "With a U, an order of the d orbitals can distort a crystal far more than it really does."], "caution": "The crystal's structure or ground state is in some doubt; see the notes after the results.", "structure": {"cell": {"a": 6.095, "b": 6.397, "c": 6.407, "alpha": 107.96, "beta": 106.86, "gamma": 106.9}, "sites": [["K", "1a", 0, 0, 0], ["Cu", "1a", 0.493, 0.498, 0.4863], ["P", "1a", 0.0173, 0.6049, 0.4576], ["P", "1a", 0.47, 0.0236, 0.5938], ["P", "1a", 0.5946, 0.4665, 0.007], ["O", "1a", 0.1394, 0.4369, 0.3976], ["O", "1a", 0.2223, 0.8754, 0.6246], ["O", "1a", 0.3879, 0.1254, 0.4218], ["O", "1a", 0.4157, 0.3912, 0.1128], ["O", "1a", 0.5553, 0.6009, 0.8581], ["O", "1a", 0.6099, 0.8706, 0.5541], ["O", "1a", 0.6326, 0.2314, 0.864], ["O", "1a", 0.845, 0.5504, 0.5771], ["O", "1a", 0.8766, 0.627, 0.217]], "relaxed_in": "r²SCAN+U (U = 3 eV on Cu)", "starting_structure": "a calculated one from the Open Quantum Materials Database"}, "values": {"mean_charges_e": {"K": 0.91, "Cu": 1.41, "P": 3.86, "O": -1.55}, "charges_of_unlike_sites_e": {"O1": -1.5, "O2": -1.6, "O3": -1.53, "O4": -1.53, "O5": -1.53, "O6": -1.53, "O7": -1.6, "O8": -1.5, "O9": -1.6}, "mean_basin_volumes_Å3": {"K": 19.8, "Cu": 8.7, "P": 3.0, "O": 16.4}}, "ground_state": {"method": "r²SCAN+U", "program": "our DFT code", "energy_above_hull_meV_per_atom": 0, "magnetic_order": "ferromagnetic", "kind_of_order_is_decided_in_this_method": false}, "notes_on_the_results": {"notes": ["The basins leave out 10% of the cell, where the density is under 0.001 electrons per bohr³.", "The remaining notes are on the crystal's structure and ground state.", "The crystal's relaxation began in space group R3 with 14 atoms in the primitive cell, and didn't keep that symmetry.", "The magnetic order is undecided, since the lowest states are too close to rank with confidence."]}, "run_times": {"this_property": ["Our DFT code, r²SCAN+U single point with Bader charges (14 atoms, 210 k-points, spin-polarised): 88 s on 16 vCPUs (Intel Xeon)."]}}